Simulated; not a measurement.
{"formula": "VPO4·2H2O", "space_group": "P2_1/c", "property": "effective masses", "method": {"name": "r²SCAN+U without spin–orbit coupling or phonons, as the bare bands' conductivity masses, averaged over each edge's carriers at 300 K", "program": "The DFT code and BoltzTraP2 26.3.1"}, "notes": ["A carrier's mass is the harmonic mean over directions.", "The distance to the next band is the least at one k-point, among the states within 0.1 eV of the edge.", "A density-of-states mass is that of one band with both spins which would hold as many carriers.", "The moments are held in their order, which a real crystal may have lost at 300 K. Another order, even of nearly the same energy, can halve or double a heavy mass.", "These masses can depend strongly on the U, and with the same U two codes differed by a quarter in one of our tests. Real carriers in such a crystal may hop as small polarons, which are left out.", "The remaining notes are on the crystal's structure and ground state.", "In our tests on oxides, the gap in r²SCAN with a U missed measured ones by 0.5 eV on average, and was about as often too wide as too narrow.", "r²SCAN+U can choose the wrong magnetic order, or give one to a crystal that really has none."], "caution": "Some of these results are doubtful; see the notes after them.", "structure": {"cell": {"a": 5.266, "b": 10.021, "c": 9.81, "beta": 119.1}, "sites": [["V", "4e", 0.1261, 0.1731, 0.2183], ["H", "4e", 0.0979, 0.0374, 0.7435], ["H", "4e", 0.361, 0.1568, 0.5297], ["H", "4e", 0.3628, 0.5606, 0.2918], ["H", "4e", 0.4073, 0.6921, 0.0229], ["P", "4e", 0.2609, 0.6413, 0.6718], ["O", "4e", 0.0511, 0.6713, 0.7367], ["O", "4e", 0.1488, 0.7027, 0.5091], ["O", "4e", 0.1505, 0.5574, 0.243], ["O", "4e", 0.2835, 0.012, 0.1646], ["O", "4e", 0.4056, 0.1458, 0.4437], ["O", "4e", 0.4393, 0.2011, 0.7177]], "relaxed_in": "r²SCAN+U (U = 1 eV on V)", "starting_structure": "a calculated one from the Materials Project"}, "values": {"electron_mass_mₑ": 8.3, "electron_masses_by_direction_mₑ": {"at 5° from c": 6.2, "along b": 7.1, "at 5° from the normal to the bc plane": 17}, "electron_density_of_states_mass_mₑ": 4.4, "effective_density_of_conduction_states_at_300_K_per_cm3": 2.3e+20, "conduction_bottom_at": "Γ", "distance_to_the_next_conduction_band_of_its_spin_eV": 0.0, "distance_to_the_conduction_bottom_of_the_other_spin_eV": 1.3, "hole_mass_mₑ": 4.8, "hole_masses_by_direction_mₑ": {"at 13° from the normal to the ab plane": 3.6, "along b": 4.5, "at 13° from a": 7.6}, "hole_density_of_states_mass_mₑ": 4.8, "effective_density_of_valence_states_at_300_K_per_cm3": 2.7e+20, "valence_top_at": "Γ", "distance_to_the_next_valence_band_of_its_spin_eV": 0.0, "distance_to_the_valence_top_of_the_other_spin_eV": 1.92}, "ground_state": {"method": "r²SCAN+U", "program": "dft", "energy_above_hull_meV_per_atom": 5, "magnetic_order": "ferromagnetic"}, "notes_on_the_results": {"notes": ["The gap of these bands, 1.45 eV, is well under HSE06's, 3.11, but HSE06 can overstate the gaps of such compounds, so either may be the nearer.", "The remaining notes are on the crystal's structure and ground state.", "The crystal's relaxation moved far from the starting structure."], "on_the_method": {"known_error": "We have no test on magnets or on bands as narrow as its electrons' and holes', whose masses depend strongly on the functional and the U, and whose real carriers often hop as small polarons."}}, "run_times": {"this_property": ["r²SCAN+U single point with band energies, 5 runs (48 atoms, 84 k-points, spin-polarised): from 45 s (bands at 44 k-points) to 3.3 min (bands at 320 k-points) on 16 vCPUs (AMD EPYC), summing to 12 min.", "BoltzTraP2, band interpolation and Boltzmann transport (48 atoms, 12 bands, 546 irreducible k-points): 7 s on 4 vCPUs (AMD EPYC).", "Together these used 3.2 vCPU-hours."]}}